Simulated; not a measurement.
{"formula": "Mg2Ru5SnSi2", "space_group": "P4/mbm", "property": "Bader charges", "method": {"name": "r²SCAN, with Bader's analysis of the density", "program": "our DFT code", "known_error": "In our tests on over 100 crystals, our DFT code's and VASP's mean charges of an element differed by 0.01 e in the median, and by about 0.3 e at most, in perchlorates, where our DFT code's match a calculation with all the electrons."}, "notes": ["Sites are numbered by element in the order of the structure's list, and are given only where an element's atoms differ by 0.05 e or more.", "A Bader charge is not an oxidation state: in a salt it's usually smaller, and in an alloy it also counts how the atoms share the space.", "Our own script averages the atoms' charges, and gives any maximum of the density on a bond between two like atoms of a non-metal or metalloid to those atoms.", "Electrons between the atoms, as in an electride, count as an atom's unless the density has a maximum there.", "The values leave out spin–orbit coupling.", "The remaining notes are on the crystal's structure and ground state.", "The magnetic orders were compared without spin–orbit coupling, which is strong on Ru, and can change which is lowest."], "caution": "The crystal's structure or ground state is in some doubt; see the notes after the results.", "values": {"mean_charges_e": {"Mg": 1.64, "Ru": -1.04, "Sn": 0.47, "Si": 0.72}, "charges_of_unlike_sites_e": {"Ru1": -1.24, "Ru2": -0.99}, "mean_basin_volumes_Å3": {"Mg": 5.8, "Ru": 20.8, "Sn": 16.0, "Si": 10.6}}, "structure": {"cell": {"a": 9.79, "c": 3.188}, "sites": [["Mg", "4g", 0.1708, 0.6708, 0], ["Ru", "2c", 0, 0.5, 0.5], ["Ru", "8j", 0.0748, 0.2063, 0.5], ["Sn", "2a", 0, 0, 0], ["Si", "4g", 0.3727, 0.8727, 0]], "relaxed_in": "r²SCAN", "starting_structure": "a calculated one from the Alexandria database"}, "ground_state": {"method": "r²SCAN", "program": "our DFT code", "energy_above_hull_meV_per_atom": 75, "magnetic_order": "ferromagnetic", "kind_of_order_is_decided_in_this_method": false}, "notes_on_the_results": {"notes": ["The remaining notes are on the crystal's structure and ground state.", "The magnetic order is undecided, since the lowest states are too close to rank with confidence. DFT often gives a metal weak moments that the real one lacks, so this one's may not be real."]}, "run_times": {"this_property": ["Our DFT code, r²SCAN single point with Bader charges (20 atoms, 288 k-points, spin-polarised): 51 s on 16 vCPUs (Intel Xeon)."]}}